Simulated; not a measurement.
{"formula": "LaYScMg", "space_group": "F-43m", "property": "plasma frequency and Fermi velocity", "method": {"name": "r²SCAN", "program": "The DFT code and BoltzTraP2 26.3.1", "known_error": "In our tests on 28 metals, its plasma frequencies missed the measured ones by 13% in the median and were mostly too high, most of all in the magnets Fe and FeSn, at 1.7 and 2.6 times the measured."}, "notes": ["BoltzTraP2 interpolated the bands from 72 irreducible k-points. The sums over the Fermi surface are at 300 K, without spin–orbit coupling. The plasma frequency is Drude's, unscreened. All electrons are taken to have one mean free path λ, which isn't calculated. Correlations that make electrons heavier are left out.", "These are the figures of the magnetic order that is given, and can change much with that order."], "caution": "The crystal's structure or ground state is in some doubt; see the notes after the results.", "structure": {"cell": {"a": 7.8}, "sites": [["La", "4a", 0, 0, 0], ["Y", "4b", 0.5, 0.5, 0.5], ["Sc", "4c", 0.25, 0.25, 0.25], ["Mg", "4d", 0.75, 0.75, 0.75]], "relaxed_in": "r²SCAN", "starting_structure": "a calculated one from the Alexandria database"}, "values": {"plasma_frequency_eV": 2.74, "rms_fermi_velocity_1e5_m_per_s": 2.55, "resistivity_times_mean_free_path_1e-16_ohm_m2": 18.4, "spin_polarisation_of_current_percent": -1}, "ground_state": {"method": "r²SCAN", "program": "dft", "energy_above_hull_meV_per_atom": 86, "magnetic_order": "ferromagnetic", "kind_of_order_is_decided_in_this_method": false}, "notes_on_the_results": {"notes": ["The mean plasma frequency is 1.93 eV for the majority spin and 1.95 eV for the minority spin, which add in squares. In these sums the two spins have 0.92 and 0.40 states per eV and atom, with root-mean-square velocities of 2.14 and 3.30 × 10⁵ m/s. With one relaxation time, the current's spin polarisation is 1%, in favour of the minority spin.", "The remaining notes are on the crystal's structure and ground state.", "The magnetic order is undecided, since the lowest states are too close to rank with confidence. DFT often gives a metal weak moments that the real one lacks, so this one's may not be real."]}, "run_times": {"this_property": ["r²SCAN single point with band energies, 2 runs (4 atoms, 12×12×12 k-mesh, spin-polarised): 17 s (bands at 35 k-points) and 19 s (bands at 72 k-points) on 4 vCPUs (AMD EPYC).", "r²SCAN single point with band energies (4 atoms, 12×12×12 k-mesh, bands at 320 k-points, spin-polarised): 18 s on 16 vCPUs (AMD EPYC).", "BoltzTraP2, band interpolation and Boltzmann transport, 2 runs (4 atoms, 8 bands): 4 s (35 irreducible k-points) and 4 s (72 irreducible k-points) on 4 vCPUs (AMD EPYC).", "Together these used 7.7 vCPU-minutes."]}}